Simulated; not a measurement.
{"formula": "Li2Mo3S4", "space_group": "P1", "property": "Bader charges", "method": {"name": "r²SCAN, with Bader's analysis of the density", "program": "our DFT code", "known_error": "In our tests on over 100 crystals, our DFT code's and VASP's mean charges of an element differed by 0.01 e in the median, and by about 0.3 e at most, in perchlorates, where our DFT code's match a calculation with all the electrons."}, "notes": ["Sites are numbered by element in the order of the structure's list, and are given only where an element's atoms differ by 0.05 e or more.", "A Bader charge is not an oxidation state: in a salt it's usually smaller, and in an alloy it also counts how the atoms share the space.", "Our own script averages the atoms' charges, and gives any maximum of the density on a bond between two like atoms of a non-metal or metalloid to those atoms.", "The remaining notes are on the crystal's structure and ground state.", "The gap in r²SCAN is typically 20 to 30% too narrow, by our tests."], "values": {"mean_charges_e": {"Li": 0.89, "Mo": 0.94, "S": -1.16}, "charges_of_unlike_sites_e": {"S1": -1.16, "S2": -1.15, "S3": -1.17, "S4": -1.16, "S5": -1.1, "S6": -1.15, "S7": -1.19, "S8": -1.16}, "mean_basin_volumes_Å3": {"Li": 3.7, "Mo": 13.4, "S": 25.2}}, "structure": {"cell": {"a": 6.683, "b": 6.694, "c": 6.708, "alpha": 94.84, "beta": 95.37, "gamma": 94.25}, "sites": [["Li", "1a", 0, 0, 0], ["Li", "1a", 0.01, 0.4006, 0.3883], ["Li", "1a", 0.0663, 0.4918, 0.8783], ["Li", "1a", 0.5801, 0.4167, 0.0427], ["Mo", "1a", 0.2208, 0.9799, 0.4245], ["Mo", "1a", 0.3982, 0.6716, 0.5581], ["Mo", "1a", 0.4386, 0.0219, 0.7763], ["Mo", "1a", 0.5289, 0.8465, 0.2507], ["Mo", "1a", 0.5716, 0.1975, 0.4706], ["Mo", "1a", 0.7473, 0.8875, 0.6026], ["S", "1a", 0.1138, 0.8108, 0.7203], ["S", "1a", 0.1976, 0.652, 0.2221], ["S", "1a", 0.272, 0.3075, 0.6374], ["S", "1a", 0.3572, 0.1451, 0.1408], ["S", "1a", 0.6105, 0.7257, 0.8844], ["S", "1a", 0.696, 0.5617, 0.393], ["S", "1a", 0.7735, 0.2208, 0.8036], ["S", "1a", 0.8532, 0.0555, 0.3073]], "relaxed_in": "r²SCAN", "starting_structure": "a calculated one from the Alexandria database"}, "ground_state": {"method": "r²SCAN", "program": "our DFT code", "energy_above_hull_meV_per_atom": 0, "magnetic_order": "none"}, "run_times": {"this_property": ["Our DFT code, r²SCAN single point with Bader charges (18 atoms, 128 k-points): 28 s on 16 vCPUs (AMD EPYC)."]}}